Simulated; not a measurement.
{"formula": "ZrPd6In5", "space_group": "Immm", "property": "optical response and colour of a metal", "method": {"name": "r²SCAN", "program": "dft", "known_error": "In our tests on 21 metals, its reflectance near 633 nm missed the measured one by 4 percentage points in the median, but by 19 to 28 in copper, TiN and AuAl₂, and in an earlier test by 38 in VN."}, "notes": ["The spectrum is that of independent particles, without local fields or spin–orbit coupling. The free electrons' damping isn't calculated, but taken as 0.1 eV. The transitions between bands are smeared by 0.1 eV, and their lifetimes, which would smooth peaks and dips, are left out.", "A reflectance is a flat surface's at normal incidence, and the colour is that of its mirror reflection in daylight. They and ε are means over polarisations. The film is free-standing and has that mean ε, and the sunlight is AM1.5G. The sphere is far smaller than the wavelength, and a value for a range is a mean over photon energy.", "The lowest plasmon is taken as the first energy at which ε₁ rises through zero with an ε₂ under 2, or under 5 if that zero is sharp. The strongest peak of energy loss can lie far higher. Over 8 eV ε₁ often grazes zero, so the plasmon can be many eV wide, and another zero could have counted. Its energy hasn't been tested against measurement."], "structure": {"cell": {"a": 4.65, "b": 6.598, "c": 13.8}, "sites": [["Zr", "2a", 0, 0, 0], ["Pd", "4h", 0, 0.257, 0.5], ["Pd", "8l", 0, 0.2459, 0.1661], ["In", "2d", 0.5, 0, 0.5], ["In", "4i", 0, 0, 0.3343], ["In", "4j", 0.5, 0, 0.1648]], "relaxed_in": "r²SCAN", "starting_structure": "a calculated one from the Alexandria database"}, "values": {"unscreened_plasma_energy_of_free_electrons_eV": 3.86, "least_unscreened_plasma_energy_over_polarisations_eV": 2.71, "polarisation_of_plasmon_and_onset": "along a", "lowest_plasmon_eV": 12.06, "interband_onset_eV": null, "reflectance_percent": {"450 nm": 47, "550 nm": 56, "633 nm": 59, "650 nm": 60}, "permittivity_at_633_nm": {"ε1": -6.0, "ε2": 17}, "interband_ε2": {"0.5 eV": 95, "0.75 eV": 61, "1 eV": 43, "1.25 eV": 33, "1.5 eV": 24, "2 eV": 16, "3 eV": 10, "5 eV": 8.6}, "plasmonic_quality_−ε1/ε2_at_633_nm": 0.36, "colour_CIELAB": {"L*": 79, "a*": -2, "b*": 7, "C*": 8}, "sunlight_absorbed_by_an_opaque_piece_percent": 38, "daylight_through_a_10_nm_film_percent": 28, "width_of_hyperbolic_range_eV": 0.0, "absorption_of_a_small_sphere_in_water_um2_per_um3": {"400 to 700 nm": 20, "700 to 1350 nm": 5.0}, "mean_interband_ε2_from_800_to_2500_nm": 47}, "ground_state": {"method": "r²SCAN", "program": "dft", "energy_above_hull_meV_per_atom": 35, "magnetic_order": "none"}, "notes_on_the_results": {"notes": ["The free electrons' plasma energy is 3.86 eV (4.6 along a, 4.1 along b and 2.7 along c). The plasmon is given for light polarised along a, where the crystal conducts best. That polarisation's ε₁ first rises through zero at 2.06 eV, but with an ε₂ of 15 that is too damped to count as a plasmon. The lowest zero that is sharp, or has little loss, is the plasmon at 12.06 eV.", "For light polarised along a, the ε₂ of the transitions between bands is already over 1 at 0.3 eV, the lowest energy that is looked at, so no onset is given. A clear window, in which it stays under 1 just above the plasmon, is looked for only where the plasmon lies under 5 eV.", "At 633 nm, by axis, ε is −1.4 + 14i along a, −8.2 + 20i along b and −8.5 + 16i along c. Depending on the polarisation, it reflects 50% along a, 63% along b and 63% along c, a contrast of 13 points.", "The absorption of a small sphere of it in water has no strong, clear peak between 0.5 and 5 eV, but rises to 56 μm² per μm³ by 5 eV. The sphere's plasmon needs ε₁ near −3.5 and a small ε₂.", "From 3.08 eV to 3.65 eV, ε₁ is negative for one polarisation and positive for another, and that is the widest of several such stretches. But to count as hyperbolic it has to be larger in size than ε₂ in both, and no such range is 0.05 eV wide. Within that stretch it comes nearest at 3.44 eV, where ε is −0.66 + 10i along a, 1.7 + 11i along b and 0.21 + 10i along c."]}, "run_times": {"this_property": ["r²SCAN single point with independent-particle optics (12 atoms, 320 k-points, 160-point k-mesh for the optics, 192 bands, k·p interpolation between the k-points): 2.8 min on 4 vCPUs (AMD EPYC)."]}}